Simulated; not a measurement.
{"layers_of": "SiH", "formula": "SiH", "series": "Only the coverage changes.", "face": "NiSi(111)", "about": "Part of a network of reactions for the thermal atomic layer deposition of NiSi on itself. The slab was cut from the crystal at rev-vdW-DF2's lattice (a = 5.156, b = 3.364, c = 5.600 Å), and is 8.2 Å thick, with its lowest 57% of atoms held and Ni and Si outermost. In rev-vdW-DF2 it had the lowest surface energy, by only 1 to 3%, of 39 endings of 9 low-index faces that aren't polar, each in its smallest cell, at chemical potentials midway between those of the film's equilibria with its two neighbouring solids. In rev-vdW-DF2's tests of this slab with Cl, CO and an adatom, a finer k-mesh than the energies' moved an energy of adsorption by up to 0.01 eV (0.8%), a wider cell (where the site was the same) by 0.009 eV (0.7%), and more held layers by 0.03 eV (2.3%), where the percentages are of those energies' mean size.", "method": "Plane-wave PAW DFT in our DFT code. rev-vdW-DF2 made the structures and vibrations, from starts that learned potentials proposed, and r²SCAN+rVV10, optB88-vdW and RPBE are single points on those structures. optB88-vdW is close kin to rev-vdW-DF2, so their agreement shows little. RPBE has no dispersion, so it binds large fragments too weakly, to the slab and to each other. A star marks what is adsorbed. Energies are electronic, with no zero-point energy unless they say so. PET-MAD ran with D3 dispersion. The slab is Ni42Si48, with its lowest 51 atoms held, in a cell of 1.16 nm² by 25 Å, with a dipole correction. Its k-mesh is 2×2 shifted for structures and 3×3 shifted for energies, which are extrapolated from a Gaussian smearing of 0.2 eV. Each energy had a search for lower electronic states. rev-vdW-DF2's also tested for a magnet, and the other methods have spin only where it found one. Each layer is the lowest that was found with every copy whole and touching the slab, and with no atom of the slab over about 1.8 Å from its site. It has to repeat with the cell, so an order that doesn't fit is missed. Copies may not come within bonding distance, of about 1.25 single bonds, except by metal, Si or B atoms, or as bare P. Nothing here tests a layer against breaking up, or against a compound of the film.", "known_errors": ["Against 9 binding energies of H, O and small molecules on Ru, Rh and Ir, derived from measurements, the mean absolute error was 0.33 eV (29% of the mean size) in rev-vdW-DF2, 0.49 (43%) in r²SCAN+rVV10, 0.33 (29%) in optB88-vdW and 0.29 (25%) in RPBE. In rev-vdW-DF2, all of them were too strong. RPBE's error is mostly that of NH₃ and two alkanes, which it binds too weakly or not at all. In rev-vdW-DF2, 7 differences between them of over 0.2 eV (0.61 on average) were 25% off, and 100% had the right sign. So rev-vdW-DF2 missed our pass mark (0.2 eV and 25%, with differences under 50% off and 85% right in sign). Trends between faces are barely tested. No measured case had a halogen, a precursor or a large ligand, or was on Mo or a compound.", "Against the 7 densest layers seen in vacuum on Ru and Rh, the mean absolute error was 0.10 of a layer (17% of the mean size) in rev-vdW-DF2, 0.14 (23%) in r²SCAN+rVV10, 0.10 (17%) in optB88-vdW and 0.08 (14%) in RPBE. Ours end where one more molecule binds by under 30 kT, partly at assumed temperatures, and Cl's and Br's were 56% and 31% too dense in rev-vdW-DF2, though slow sticking may limit the measured ones. Against 2 measured falls of binding with coverage on Ru, the mean absolute error was 0.18 eV (41% of the mean size) in rev-vdW-DF2, 0.15 (34%) in r²SCAN+rVV10, 0.18 (40%) in optB88-vdW and 0.07 (16%) in RPBE. So rev-vdW-DF2 met our pass mark (20% in the layers, and 0.2 eV and 50% in the falls). No measured case was of a large ligand, or on Mo or a compound.", "For 42 random fragments and faces, a search twice as long from another seed differed by 0.010 eV a copy on average over 216 counts (4% of their mean change with coverage), and 0.24 at worst, where no atom of the slab had moved by over 0.8 Å. Where one had, it was 0.037 eV a copy on average over 69 counts (11% of their mean change with coverage), and 0.23 at worst.", "In 54 random cases with no spin in the narrower cells, VASP's r²SCAN+rVV10 gave the changes in a copy's mean energy with coverage within 0.011 eV of this program's on average (2.4% of their mean size), and 0.05 eV at worst."], "search": "At each count the learned potential PET-MAD began 80 to 96 relaxations, of ordered and random arrangements and of changes to the lowest. Another learned potential also ranked the lowest, with short anneals. DFT relaxed up to 4 of each count, and a lower one may exist.", "reaction": "SiH4(g) → SiH* + 1.5 H2(g)", "how_to_read": "A further copy's energy is the mean for those added since the row before. Structures have z from the clean slab's highest atom. Distances between copies leave out H. Only the last listed copy vibrates, with everything else still, and it needn't be a typical one.", "clean_face_in_rev-vdW-DF2": {"sides_Å": [[12.21, 0.0], [-3.64, 9.48]], "repeats_of_its_smallest_cell": 3, "work_function_eV": 4.92, "highest_atoms_Å": "Ni -0.80 9.46 -1.69; Ni 4.48 6.30 -1.69; Ni 9.76 3.14 -1.69; Ni 3.29 2.61 -1.37; Ni 4.93 8.94 -1.37; Ni -2.00 5.78 -1.37; Si 1.27 3.45 -0.60; Si 6.56 0.29 -0.60; Si 8.20 6.61 -0.60; Ni 5.72 2.53 -0.51; Ni 7.36 8.85 -0.51; Ni 0.44 5.69 -0.52; Si 0.93 0.04 -0.30; Si 2.57 6.36 -0.30; Si 7.86 3.20 -0.30; Si 4.21 4.40 -0.20; Si 9.50 1.24 -0.20; Si -1.07 7.57 -0.20; Ni 1.14 8.19 -0.25; Ni 6.43 5.03 -0.25; Ni -0.50 1.86 -0.25; Si 4.20 0.91 0.00; Si 5.84 7.23 0.00; Si -1.08 4.07 0.00"}, "layers": [{"copies": 1, "per_nm²": 0.9, "each_further_copy_eV": {"rev-vdW-DF2": -1.02, "r²SCAN+rVV10": -1.21, "optB88-vdW": -0.86, "RPBE": -0.75, "range": "0.46 eV, 48% of their mean size (0.35 eV without RPBE)", "signs": "agree"}, "in_rev-vdW-DF2": {"copies_by_their_bonds": {"Si to 2 Ni and 3 Si": 1}, "bonds_to_the_slab_Å": {"Si–Ni": "2.50 to 2.61", "Si–Si": "2.37 to 2.43"}, "mean_bader_charge_e": 0.06, "work_function_eV": 4.88, "largest_move_of_a_slab_atom_Å": 0.23, "the_last_copy's_wavenumbers_cm-1": "238 246 281 524 553 2076", "structure_Å": "Si 3.63 8.11 0.65; H 3.61 8.77 2.00"}}, {"copies": 3, "per_nm²": 2.6, "each_further_copy_eV": {"rev-vdW-DF2": -1.01, "r²SCAN+rVV10": -1.22, "optB88-vdW": -0.84, "RPBE": -0.73, "range": "0.49 eV, 52% of their mean size (0.38 eV without RPBE)", "signs": "agree"}, "mean_of_all_copies_eV": {"rev-vdW-DF2": -1.02, "r²SCAN+rVV10": -1.22, "optB88-vdW": -0.85, "RPBE": -0.74}, "in_rev-vdW-DF2": {"copies_by_their_bonds": {"Si to 2 Ni and 3 Si": 3}, "bonds_to_the_slab_Å": {"Si–Ni": "2.52 to 2.58", "Si–Si": "2.38 to 2.41"}, "to_the_nearest_other_copy_Å": "6.16", "mean_bader_charge_e": 0.07, "work_function_eV": 4.74, "largest_move_of_a_slab_atom_Å": 0.26, "the_last_copy's_wavenumbers_cm-1": "241 254 283 525 558 2070", "structure_Å": "Si 1.98 1.78 0.66; H 1.96 2.43 2.01; Si 8.90 4.94 0.66; H 8.89 5.60 2.01; Si 3.62 8.10 0.66; H 3.61 8.76 2.01"}}, {"copies": 4, "per_nm²": 3.5, "each_further_copy_eV": {"rev-vdW-DF2": 0.14, "r²SCAN+rVV10": 0.12, "optB88-vdW": 0.22, "RPBE": 0.5, "range": "0.38 eV, 155% of their mean size (0.10 eV without RPBE)", "signs": "agree"}, "mean_of_all_copies_eV": {"rev-vdW-DF2": -0.73, "r²SCAN+rVV10": -0.88, "optB88-vdW": -0.58, "RPBE": -0.43}, "in_rev-vdW-DF2": {"copies_by_their_bonds": {"Si to 1 Ni and 3 Si": 2, "Si to 2 Ni and 3 Si": 2}, "bonds_to_the_slab_Å": {"Si–Ni": "2.44 to 2.70", "Si–Si": "2.32 to 2.42"}, "to_the_nearest_other_copy_Å": "3.94 to 4.81", "mean_bader_charge_e": 0.03, "work_function_eV": 4.53, "largest_move_of_a_slab_atom_Å": 0.38, "the_last_copy_is_bonded": "Si to 2 Ni and 3 Si", "the_last_copy's_wavenumbers_cm-1": "235 252 284 489 550 2058", "structure_Å": "Si -3.05 7.77 0.98; H -3.17 7.93 2.46; Si 9.67 2.75 1.32; H 9.60 2.52 2.81; Si 3.62 8.13 0.68; H 3.57 8.80 2.03; Si 2.05 1.94 0.73; H 1.92 2.60 2.08"}}, {"copies": 6, "per_nm²": 5.2, "each_further_copy_eV": {"rev-vdW-DF2": -0.27, "r²SCAN+rVV10": -0.17, "optB88-vdW": -0.2, "RPBE": 0.02, "range": "0.29 eV, 176% of their mean size (0.10 eV without RPBE)", "signs": "too near zero to tell"}, "mean_of_all_copies_eV": {"rev-vdW-DF2": -0.57, "r²SCAN+rVV10": -0.64, "optB88-vdW": -0.45, "RPBE": -0.28}, "in_rev-vdW-DF2": {"copies_by_their_bonds": {"Si to 2 Ni and 3 Si": 2, "Si to 1 Ni and 1 Si": 1, "Si to 2 Ni and 1 Si": 1, "Si to 1 Si": 1, "Si to 2 Si": 1}, "bonds_to_the_slab_Å": {"Si–Ni": "2.35 to 2.58", "Si–Si": "2.35 to 2.91"}, "to_the_nearest_other_copy_Å": "2.34 to 4.90", "contacts_of_bonding_length_between_copies": {"Si–Si": 4}, "mean_bader_charge_e": 0.08, "work_function_eV": 4.62, "largest_move_of_a_slab_atom_Å": 0.39, "the_last_copy_is_bonded": "Si to 2 Si", "the_last_copy's_wavenumbers_cm-1": "237 287 320 532 557 2048", "structure_Å": "Si 0.98 2.35 1.72; H 0.58 3.32 2.79; Si 8.85 4.98 0.69; H 8.77 5.67 2.02; Si 3.59 8.12 0.66; H 3.54 8.78 2.02; Si -4.07 9.66 1.65; H -5.10 9.59 2.75; Si -0.76 10.45 2.08; H 0.03 10.76 3.32; Si 10.22 8.46 1.90; H 10.23 7.46 3.03"}}, {"copies": 9, "per_nm²": 7.8, "each_further_copy_eV": {"rev-vdW-DF2": -0.28, "r²SCAN+rVV10": -0.27, "optB88-vdW": -0.23, "RPBE": 0.1, "range": "0.38 eV, 173% of their mean size (0.05 eV without RPBE)", "signs": "differ, but only by RPBE's"}, "mean_of_all_copies_eV": {"rev-vdW-DF2": -0.48, "r²SCAN+rVV10": -0.52, "optB88-vdW": -0.38, "RPBE": -0.15}, "in_rev-vdW-DF2": {"copies_by_their_bonds": {"Si to 1 Si": 3, "Si to 1 Ni and 1 Si": 3, "Si to 3 Si": 1, "Si to 2 Ni and 3 Si": 1, "Si to 1 Ni and 2 Si": 1}, "bonds_to_the_slab_Å": {"Si–Ni": "2.29 to 2.60", "Si–Si": "2.35 to 2.90"}, "to_the_nearest_other_copy_Å": "2.34 to 3.77", "contacts_of_bonding_length_between_copies": {"Si–Si": 7}, "mean_bader_charge_e": 0.06, "work_function_eV": 4.5, "largest_move_of_a_slab_atom_Å": 0.21, "the_last_copy_is_bonded": "Si to 1 Si", "the_last_copy's_wavenumbers_cm-1": "280 293 304 518 552 2095", "structure_Å": "Si 7.96 0.94 1.29; H 7.51 1.90 2.36; Si 3.14 4.14 2.00; H 3.84 4.80 3.16; Si 3.14 1.76 2.12; H 3.74 1.16 3.36; Si 8.87 5.06 0.73; H 8.84 5.64 2.12; Si 2.47 7.78 1.62; H 1.72 7.42 2.87; Si -0.51 2.93 2.02; H -1.62 2.81 3.02; Si 0.87 4.84 1.74; H 0.37 5.84 2.75; Si 0.91 1.05 1.84; H 0.40 0.00 2.79; Si 4.73 8.23 2.03; H 5.20 7.91 3.42"}}, {"copies": 12, "per_nm²": 10.4, "each_further_copy_eV": {"rev-vdW-DF2": -0.23, "r²SCAN+rVV10": -0.07, "optB88-vdW": -0.18, "RPBE": 0.29, "range": "0.52 eV, 270% of their mean size (0.16 eV without RPBE)", "signs": "differ, but only by RPBE's"}, "mean_of_all_copies_eV": {"rev-vdW-DF2": -0.41, "r²SCAN+rVV10": -0.41, "optB88-vdW": -0.33, "RPBE": -0.04}, "in_rev-vdW-DF2": {"copies_by_their_bonds": {"Si to 1 Si": 6, "Si to 1 Ni and 1 Si": 4, "Si to 1 Ni and 2 Si": 2}, "bonds_to_the_slab_Å": {"Si–Ni": "2.26 to 2.36", "Si–Si": "2.36 to 2.89"}, "to_the_nearest_other_copy_Å": "2.31 to 2.42", "contacts_of_bonding_length_between_copies": {"Si–Si": 11}, "mean_bader_charge_e": 0.09, "work_function_eV": 4.76, "largest_move_of_a_slab_atom_Å": 0.46, "the_last_copy_is_bonded": "Si to 1 Ni and 1 Si", "the_last_copy's_wavenumbers_cm-1": "196 244 372 420 613 2054", "structure_Å": "Si 8.54 1.18 2.01; H 9.33 1.92 3.05; Si -1.95 7.53 1.98; H -1.06 8.09 3.06; Si 3.24 4.05 2.02; H 3.94 4.65 3.21; Si 2.65 1.77 2.16; H 3.18 1.16 3.42; Si 4.46 8.31 2.14; H 4.74 7.59 3.43; Si -2.28 5.21 2.12; H -1.94 4.60 3.45; Si -3.94 8.77 1.76; H -4.98 8.25 2.73; Si 1.50 5.45 1.42; H 0.74 6.11 2.54; Si 6.25 1.69 1.66; H 5.62 2.52 2.75; Si 0.28 1.58 1.98; H -0.30 2.32 3.16; Si 2.12 8.81 1.79; H 1.35 8.41 3.02; Si 7.68 4.81 1.62; H 6.94 4.32 2.84"}}, {"copies": 13, "per_nm²": 11.2, "mean_of_all_copies_eV": {"rev-vdW-DF2": -0.39, "r²SCAN+rVV10": -0.38, "optB88-vdW": -0.3, "RPBE": -0.02}, "in_rev-vdW-DF2": {"copies_by_their_bonds": {"Si to 1 Si": 6, "Si to 1 Ni and 1 Si": 4, "Si to 1 Ni and 2 Si": 2, "Si to 1 Ni": 1}, "bonds_to_the_slab_Å": {"Si–Ni": "2.27 to 2.40", "Si–Si": "2.36 to 2.88"}, "to_the_nearest_other_copy_Å": "2.32 to 2.40", "contacts_of_bonding_length_between_copies": {"Si–Si": 13}, "mean_bader_charge_e": 0.07, "work_function_eV": 4.71, "largest_move_of_a_slab_atom_Å": 0.88, "the_last_copy_is_bonded": "Si to 1 Ni and 1 Si", "the_last_copy's_wavenumbers_cm-1": "255 280 324 515 591 2073", "structure_Å": "Si 0.41 2.70 1.85; H -0.37 2.38 3.11; Si 3.31 4.33 1.97; H 4.10 4.99 3.07; Si 6.09 1.81 1.69; H 5.52 2.74 2.74; Si 1.09 5.04 1.64; H 0.62 6.02 2.70; Si -2.03 7.56 1.98; H -1.25 8.22 3.09; Si 6.56 6.62 2.01; H 5.85 6.32 3.29; Si 7.85 4.65 1.74; H 7.26 3.85 2.85; Si 10.05 5.23 2.17; H 10.43 4.60 3.49; Si 8.39 1.22 1.99; H 9.14 1.87 3.12; Si 3.99 8.46 2.22; H 4.26 7.83 3.56; Si -4.20 8.43 1.70; H -4.46 9.51 2.72; Si 2.70 2.04 2.15; H 3.01 1.38 3.46; Si 1.71 9.02 1.90; H 0.91 8.71 3.14"}}, {"copies": 14, "per_nm²": 12.1, "mean_of_all_copies_eV": {"rev-vdW-DF2": -0.32, "r²SCAN+rVV10": -0.32, "optB88-vdW": -0.22, "RPBE": 0.06}, "in_rev-vdW-DF2": {"copies_by_their_bonds": {"Si to 1 Ni and 1 Si": 7, "Si to 1 Si": 6, "Si to 1 Ni and 2 Si": 1}, "bonds_to_the_slab_Å": {"Si–Ni": "2.27 to 2.44", "Si–Si": "2.36 to 2.92"}, "to_the_nearest_other_copy_Å": "2.29 to 2.37", "contacts_of_bonding_length_between_copies": {"Si–Si": 15}, "mean_bader_charge_e": 0.06, "work_function_eV": 4.56, "largest_move_of_a_slab_atom_Å": 0.6, "the_last_copy_is_bonded": "Si to 1 Ni and 1 Si", "the_last_copy's_wavenumbers_cm-1": "266 289 362 534 628 2142", "structure_Å": "Si 0.20 2.62 1.84; H -0.60 2.31 3.09; Si 3.19 4.28 1.97; H 3.89 4.88 3.16; Si 6.10 1.92 1.71; H 5.56 2.90 2.72; Si 0.93 4.90 1.64; H 0.35 5.83 2.69; Si -2.03 7.52 1.93; H -1.31 8.13 3.10; Si 2.62 7.65 1.76; H 2.18 6.82 2.92; Si 6.61 6.43 2.08; H 5.75 6.10 3.26; Si 7.93 4.54 1.74; H 7.41 3.77 2.91; Si 10.09 5.19 2.15; H 10.44 4.59 3.48; Si 8.40 1.37 1.89; H 9.18 1.99 3.02; Si 4.70 8.56 2.15; H 5.03 8.18 3.57; Si -4.21 8.33 1.69; H -4.52 9.40 2.71; Si 2.48 2.03 2.12; H 2.73 1.43 3.48; Si 1.20 9.47 2.05; H 0.45 9.20 3.31"}}], "denser_layers": "With 15 copies DFT's relaxations left no such layer: a copy broke up (5 starts). So the last row is where the search ended, and a real layer may saturate before or after it.", "unevenness": "In rev-vdW-DF2 these counts lie above patches of a thinner and a denser layer: 4 (0.36 eV a cell), 6 (0.24 eV a cell). Either the copies gather into islands, or the denser layer rebuilds the face, or the cell or the search missed a lower arrangement.", "whether_the_methods_agree_on_further_copies": {"margin_eV": 0.05, "on_each_member's_sign": {"agree": 3, "disagree": 2, "too_close_to_tell": 1}, "on_each_pair's_order": {"agree": 11, "disagree": 1, "too_close_to_tell": 3}}, "doubts": ["Some of these results are doubtful; see the notes after them."], "notes_on_the_results": {"doubts": ["With 13 in the cell, atoms of the slab move by up to 0.9 Å, which the listed structures don't show. So those energies include a lifting of atoms or a rebuilding of the face, which wasn't searched for itself. They can lie several eV a cell above the lowest, so no further copy's energy is listed between such a row and the next."]}, "run_times": ["a search for a fragment's layers with the learned potential PET-MAD (126 atoms): 2,562 s on 16 vCPUs (AMD EPYC).", "anneals by molecular dynamics, and relaxations with a learned potential, and not DFT, 9 runs (92 to 120 atoms): 99 to 137 s each on one shared H100.", "relaxations with a learned potential, and not DFT, 9 runs (92 to 120 atoms): 1 to 2 s each on one shared H100.", "rev-vdW-DF2 relaxation of a slab in our DFT code, 35 runs (90 to 120 atoms): 40 to 1,124 s each on 16 vCPUs (AMD EPYC, Intel Xeon).", "rev-vdW-DF2 single point on a slab in our DFT code, with a search for lower electronic states, 10 runs (90 to 118 atoms): 27 to 389 s each on 16 vCPUs (AMD EPYC).", "r²SCAN+rVV10 single point on a slab in our DFT code, with a search for lower electronic states, 9 runs (90 to 118 atoms): 126 to 217 s each on 16 vCPUs (AMD EPYC, Intel Xeon).", "optB88-vdW single point on a slab in our DFT code, with a search for lower electronic states, 9 runs (90 to 118 atoms): 44 to 78 s each on 16 vCPUs (AMD EPYC).", "RPBE single point on a slab in our DFT code, with a search for lower electronic states, 9 runs (90 to 118 atoms): 29 to 59 s each on 16 vCPUs (AMD EPYC).", "rev-vdW-DF2 force constants of an adsorbate by finite differences in our DFT code, 8 runs (92 to 118 atoms): 207 to 276 s each on 16 vCPUs (AMD EPYC)."]}